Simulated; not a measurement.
{"property": "capture of carriers at a defect's level", "host": "Hf₀.₅Zr₀.₅O₂ in hafnia's polar orthorhombic form, with Hf and Zr in alternate (001) planes", "formula": "HfZrO4", "space_group": "Pc", "defect": "Ga on a site of Hf next to Y on a site of Zr", "symbol": "Ga_Hf–Y_Zr", "level": "(+1/0)", "series": ["Capture at the levels of Ga_Hf–Y_Zr in Hf₀.₅Zr₀.₅O₂ in hafnia's polar orthorhombic form, with Hf and Zr in alternate (001) planes", "Capture at the (+1/0) level of Ga_Hf in Hf₀.₅Zr₀.₅O₂ in hafnia's polar orthorhombic form, with Hf and Zr in alternate (001) planes, alone and with a neighbouring defect", "Capture at the (+1/0) level of Y_Zr in Hf₀.₅Zr₀.₅O₂ in hafnia's polar orthorhombic form, with Hf and Zr in alternate (001) planes, alone and with a neighbouring defect"], "method": "Every value is calculated by DFT, and not measured, in our plane-wave PAW DFT code. Each is under its method's name: the screened hybrid HSE06; DD-r²SCAN, which is r²SCAN with a share of 1/ε∞ = 0.205 of unscreened exact exchange; the middle-range hybrid HISS; or plain r²SCAN, whose gap is too narrow. The cell has 144 sites, on r²SCAN's lattice, with one mean-value k-point and smooth cutoffs centred on 510 eV (HSE06 and HISS) and 540 eV (DD-r²SCAN and r²SCAN). Each charge's start came from a search of many sites, shapes and spins in r²SCAN and HSE06, on an earlier build. HSE06 relaxed those starts. To find two states that a downhill path joins, one charge's structure is then given the other charge and relaxed. Each method relaxed both states at those spins, and followed each along the line through the minima, with closed shells kept unpolarised. Lower electronic states were searched for at both minima's structures, and not at the other points. The points take a looser SCF tolerance than the default, which moved a test's energy by under 0.2 meV. Where the carrier leaves its orbital on the defect, the difference of the two curves is extended as a straight line. Levels have Kumagai and Oba's correction (Phys. Rev. B 89, 195205), and count from that method's own band edges. The ions beyond the cell are added, as a second vibration that a point charge displaces, to the relaxation energies, Huang–Rhys factors, light, barriers and cross-sections. Cross-sections follow Alkauskas, Yan and Van de Walle (Phys. Rev. B 90, 075202), on each method's anharmonic curves. All take HSE06's electron–phonon coupling with the bands within 26 meV of the edge, uncorrected for the cell's charge, and a point charge's Sommerfeld factor at HSE06's harmonic mean mass. That analysis is by our own code. There is no spin–orbit coupling, dispersion term, vibrational entropy or narrowing of the gap by vibrations.", "lab_check": {"result": "This kind missed most of the marks that were set before it was compared with measurements. Only its levels passed. The figures are HSE06's, mostly for Si, Ge and GaN, and no gate oxide or silicon nitride was checked.", "levels": "Passed in HSE06 and DD-r²SCAN, and missed in the other two. 55 of 57 were found, and missed by 0.13 eV on average (10% of the gap), and by up to 0.67. DD-r²SCAN's missed by 0.13, HISS's by 0.18 and r²SCAN's by 0.28. Differences within a host missed by 0.14 eV, which is 90% of their mean size, though those over 0.2 eV had the right sign in 93% of pairs. The only three in oxides (Ga₂O₃ and ZnO) were all about 0.4 eV too shallow (34 to 71% of their depth). HSE06's gaps of GaN and AlN are 8% too narrow, and the other hybrids' 5 to 16% too wide. Oxides' gaps may be further off.", "relaxation_energies": "Missed. 20 were too large by 0.17 eV on average (53% of the measured mean), as an offset and not a factor, and the other hybrids' were larger still. In GaN about 0.07 eV of that comes from how the measured ones are defined. Changes within a host were good to 28%, and those over 0.1 eV had the right sign in 96% of pairs. Ten phonon energies were 37% too low, largely as they leave out the ions beyond the cell.", "light": "Missed. All 16 energies were too low, by 0.45 eV on average (17%; DD-r²SCAN's missed by 12% and HISS's by 11%) and by up to 1.3 in ZnO, though changes over 0.2 eV within a host all had the right sign. Ten widths in GaN were within 11% on average, but their order was unreliable.", "cross_sections": "Missed badly. 30 of 44 got a value. The 16 that release under three times their relaxation energy were off by a median factor of 10, and by up to 10⁵. The other 14 were off by a median factor of about 6,000, and by up to 10¹⁰ or more, nearly all too low, as were all 7 at attractive centres.", "barriers": "Missed. The cross-sections' own had a value for only 11, which missed by 0.02 eV on average, or as much as their size. Of the 16 classical barriers on the curves, 8 were under 0.1 eV, and the rest were 0.12 to 2.3 eV. So a high barrier or a small cross-section here doesn't show that the real capture is slow."}, "known_error": "A random sample, of 69 levels of 25 defects, was repeated in HSE06 in a cell about twice as large, at one k-point. In gaps over 2 eV the levels moved by 0.3% of the gap on average, the relaxation energies by 1.5% of their mean and the barriers by 5% of theirs. In narrower gaps those were 1.3%, 7% and 27%, the last mostly in a few cases. Cross-sections typically moved under twofold, but at worst by over 10⁵ (in Ge). By the later, fuller set of those repeats, about one in nine distances between the minima, and one in seven Huang–Rhys factors, moved by 10% or more. Searching 26 crossings in all coordinates changed their barriers by about 20% of their mean, and lowered 5 by over 0.1 eV. In a small cell, VASP's HSE06 repeated 172 sums of the two relaxation energies to 0.3% of their mean in the wider gaps, and to 0.5% in the narrower. In one more it ended in another electronic state, and was 55% higher. A barrier that rests on an extended curve is rough. Searching 61 defects again, with three times the random moves, found a lower state at 7 of their 183 stable charges (4%).", "definitions": "Q is the mass-weighted distance along the straight line from the higher charge's minimum (x = 0) to the lower's (x = 1). A charge's relaxation energy is its energy at the other's structure above its own minimum. Its phonon energy is from the cell's curvature along Q about that minimum, and its Huang–Rhys factor counts the phonons in its relaxation. A barrier on the curves is the least classical energy at which the two states meet, with the carrier at its band's edge. Tunnelling or a crossing off the line can make a real activation energy far lower, and a repulsive centre's field adds to it. Marcus's is (released − λ)²/4λ, for the mean relaxation energy λ, where the two are within twofold. A capture is inverted if it releases more than the final charge's relaxation energy. Light's energies are vertical ones, between the level and that band's edge. They're given where they lie in the gap and both charges keep the carrier on the defect, and don't show that it glows. A width is at half height, for a Gaussian. It takes one vibration along the line for all those in the cell, and so is narrower than they would give wherever soft and stiff ones both take part. A cross-section is for direct capture by many phonons alone, into one final structure, and is the coefficient over √(3kT/m), with the density-of-states mass. It leaves out capture through excited or hydrogen-like states, other vibrations, Auger capture and light, so a real one can be far larger. The carrier is taken to be in its band, though many oxides trap holes by themselves. A host's atom between the sites, with an empty site beside it, has sometimes just swung aside by about 1 Å, with its bonds whole. A small v is a vacancy.", "notes_with_values_in_HSE06_unless_they_name_another_method": ["In this host HSE06 traps a hole with no defect, about 0.35 eV from its band's edge. So a defect binds one only by as much as its level is deeper than that.", "Some of these results are doubtful; see the notes after them."], "band_gap_eV": {"HSE06": 5.62, "DD-r²SCAN": 6.33, "HISS": 6.49, "r²SCAN": 4.47}, "level_above_valence_band_eV": {"HSE06": 0.52, "DD-r²SCAN": 0.88, "HISS": 0.98, "r²SCAN": -0.08}, "distance_between_the_minima_u½Å": {"HSE06": 2.85, "DD-r²SCAN": 2.91, "HISS": 3.03, "r²SCAN": 2.28}, "longest_move_of_an_atom_Å": {"HSE06": 0.2, "DD-r²SCAN": 0.15, "HISS": 0.17, "r²SCAN": 0.12}, "part_of_each_relaxation_energy_from_ions_beyond_the_cell_eV": 0.29, "states": [{"charge": 1, "net_spin_μB": 1, "structure_in_HSE06": "One Ga lies 0.40 Å from a 7-fold site of Hf, with 6 O at 1.86 to 2.34 Å. One Y lies on a 7-fold site of Zr, with 8 O at 2.16 to 3.03 Å. Those two atoms are 3.60 Å apart. Of the host's other atoms, these have drawn together: O–O from 2.72 to 1.45 Å. Of the host's other atoms, these have drawn apart: O–Hf from 2.14 to 3.21 Å.", "relaxation_is_a_rough_one_from_an_extended_curve_in": "HSE06, DD-r²SCAN and r²SCAN", "relaxation_energy_eV": {"HSE06": 1.01, "DD-r²SCAN": 1.13, "HISS": 1.28, "r²SCAN": 0.81}, "phonon_energy_meV": {"HSE06": 30, "DD-r²SCAN": 30, "HISS": 31, "r²SCAN": 25}, "Huang_Rhys_factor": {"HSE06": 28.0, "DD-r²SCAN": 32.0, "HISS": 35.0, "r²SCAN": 25.0}}, {"charge": 0, "net_spin_μB": 0, "structure_in_HSE06": "One Ga lies 0.42 Å from a 7-fold site of Hf, with 6 O at 1.86 to 2.31 Å. One Y lies on a 7-fold site of Zr, with 8 O at 2.17 to 3.00 Å. Those two atoms are 3.61 Å apart. Of the host's other atoms, these have drawn together: O–O from 2.72 to 1.46 Å. Of the host's other atoms, these have drawn apart: O–Hf from 2.14 to 3.22 Å.", "relaxation_energy_eV": {"HSE06": 1.37, "DD-r²SCAN": 1.34, "HISS": 1.43, "r²SCAN": 0.97}, "phonon_energy_meV": {"HSE06": 33, "DD-r²SCAN": 33, "HISS": 33, "r²SCAN": 33}, "Huang_Rhys_factor": {"HSE06": 36.0, "DD-r²SCAN": 35.0, "HISS": 38.0, "r²SCAN": 24.0}}], "electron_capture": {"reaction": "Ga_Hf–Y_Zr(+1) + e⁻ → Ga_Hf–Y_Zr(0)", "centre": "attractive", "energy_released_eV": {"HSE06": 5.1, "DD-r²SCAN": 5.45, "HISS": 5.52, "r²SCAN": 4.54}, "barrier_rests_on_an_extended_curve_in": "r²SCAN", "barrier_on_the_curves_eV": {"DD-r²SCAN": "over 2.5", "HISS": "over 2.5"}, "Marcus's_barrier_eV": {"HSE06": "over 2.5", "DD-r²SCAN": "over 2.5", "HISS": "over 2.5", "r²SCAN": "over 2.5"}, "emitted_light_eV": {"HSE06": 3.72, "DD-r²SCAN": 4.1, "HISS": 4.09, "r²SCAN": 3.57}, "its_width_at_0_K_eV": {"HSE06": 0.6, "DD-r²SCAN": 0.57, "HISS": 0.58, "r²SCAN": 0.55}, "doubts_on_the_cross_section": "In HSE06 the capture releases over three times its relaxation energy, where one vibration gives far too little, and other routes usually take over. An attractive centre often captures much faster through its hydrogen-like states.", "direct_multiphonon_cross_section_at_300_K_cm²": {"HSE06": "under 1e-24", "DD-r²SCAN": "under 1e-24", "HISS": "under 1e-24", "r²SCAN": "under 1e-24"}, "in_HSE06": {"coupling_eV_per_u½Å": 0.0069, "coupling_taken_at": "Ga_Hf–Y_Zr(+1)", "Sommerfeld_factor_at_300_K": 9.2}}, "hole_capture": {"reaction": "Ga_Hf–Y_Zr(0) + h⁺ → Ga_Hf–Y_Zr(+1)", "centre": "neutral", "energy_released_eV": {"HSE06": 0.52, "DD-r²SCAN": 0.88, "HISS": 0.98, "r²SCAN": -0.08}, "barrier_rests_on_an_extended_curve_in": "HSE06, DD-r²SCAN, HISS and r²SCAN", "barrier_on_the_curves_eV": {"HSE06": 0.07, "DD-r²SCAN": 0.02, "HISS": 0.02}, "Marcus's_barrier_eV": {"HSE06": 0.09, "DD-r²SCAN": 0.03, "HISS": 0.03, "r²SCAN": 0.26}, "absorbed_light_that_frees_the_carrier_eV": {"HSE06": 1.89, "DD-r²SCAN": 2.23, "HISS": 2.41, "r²SCAN": 0.9}, "doubts_on_the_cross_section": "A value over 1.7e-14 cm² passes what s-wave scattering allows at 300 K, so it only shows that the capture is very fast.", "direct_multiphonon_cross_section_at_300_K_cm²": {"HSE06": 3.3e-15, "DD-r²SCAN": 2.6e-14, "HISS": 1.8e-14, "r²SCAN": 1.4e-18}, "its_range_among_the_hybrids_in_decades": 0.9, "in_HSE06": {"coupling_eV_per_u½Å": 0.041, "coupling_taken_at": "Ga_Hf–Y_Zr(+1)", "Sommerfeld_factor_at_300_K": 1.0, "coefficient_at_300_K_cm³_per_s": 2.5e-08, "cross_section_cm²": {"150 K": 2.3e-15, "450 K": 4.2e-15}, "its_activation_energy_near_300_K_eV": 0.02}}, "agreement_between_methods": {"the_level_lies": {"in the gap's lower half": "HSE06, DD-r²SCAN and HISS", "outside the gap": "r²SCAN"}, "the_lower_barrier_on_the_curves_is": {"the hole's": "HSE06, DD-r²SCAN, HISS and r²SCAN"}, "the_electron's_capture_is": {"inverted": "HSE06, DD-r²SCAN, HISS and r²SCAN"}, "the_hole's_capture_is": {"not inverted": "HSE06, DD-r²SCAN, HISS and r²SCAN"}, "range_of_λ_among_the_hybrids_as_percent_of_its_mean": 13}, "atoms_in_HSE06": {"orbital_that_takes_the_carrier": "By Löwdin's projections at x = 0.5 and one k-point, which can make like atoms differ, it has 50% on O14 (mostly p) and 26% on O11 (mostly p), and 9% on the half of the atoms that is furthest from the defect.", "bonds_and_near_distances_that_change_most_Å_from_+1_to_0": ["O11–O14 2.34 → 2.67", "Hf1–O14 2.299 → 2.148", "O11–Y1 2.412 → 2.267", "Zr2–O14 2.157 → 2.041", "Zr2–O16 2.176 → 2.275", "Zr1–O15 2.161 → 2.233", "O13–Hf1 2.180 → 2.248"], "columns": "atom | place at x = 0, in Å from the defect's middle | move to x = 1, in Å | moments at x = 0 and 1, in μB | Bader charges likewise", "nearest_atoms": ["Ga1 | -1.10 -0.13 1.41 | 0.01 -0.01 0.01 | 0.00 0.00 | 2.04 2.04", "Y1 | 1.10 0.13 -1.41 | 0.02 0.01 0.00 | 0.01 0.00 | 2.28 2.28", "O1 | -2.52 -0.90 2.34 | 0.00 0.00 -0.01 | 0.00 0.00 | -1.36 -1.36", "O2 | -1.19 1.51 0.37 | 0.00 -0.02 -0.01 | 0.00 0.00 | -0.72 -0.72", "O3 | -0.22 -1.19 0.00 | 0.01 -0.01 0.01 | 0.00 0.00 | -1.38 -1.39", "O4 | 0.11 -1.28 2.48 | 0.01 0.00 0.01 | 0.00 0.00 | -1.37 -1.38", "O5 | -0.64 1.07 2.98 | -0.01 -0.01 0.01 | 0.00 0.00 | -1.35 -1.35", "O6 | 1.98 1.93 -2.23 | 0.06 -0.01 -0.03 | 0.01 0.00 | -1.38 -1.38", "O7 | 2.52 -0.93 -0.11 | 0.01 -0.01 0.02 | 0.00 0.00 | -1.40 -1.40", "O8 | -0.03 -1.28 -2.72 | 0.03 -0.02 0.01 | 0.00 0.00 | -1.41 -1.41", "O9 | 0.26 1.44 0.33 | 0.00 -0.03 0.04 | 0.00 0.00 | -0.79 -0.79", "O10 | 2.74 -0.94 -2.74 | 0.01 0.00 0.00 | 0.00 0.00 | -1.39 -1.39", "O11 | -0.84 1.23 -2.32 | 0.20 -0.01 -0.01 | 0.30 0.00 | -1.17 -1.35", "O12 | -2.89 -1.00 -0.21 | -0.01 0.02 -0.02 | 0.00 0.00 | -1.34 -1.35", "Zr1 | -1.39 2.95 -1.46 | -0.04 -0.11 -0.06 | -0.01 0.00 | 2.72 2.72", "O13 | -5.38 3.81 -5.16 | -0.02 0.00 0.00 | 0.00 0.00 | -1.38 -1.39", "Zr2 | -4.17 0.01 -1.40 | 0.04 0.11 -0.03 | 0.00 0.00 | 2.74 2.73", "O14 | -3.12 1.75 -2.10 | -0.12 0.07 -0.01 | 0.59 0.00 | -0.99 -1.37", "O15 | -2.78 3.93 -0.13 | 0.01 0.01 0.01 | 0.00 0.00 | -1.40 -1.40", "O16 | -5.46 -1.21 -0.14 | -0.01 0.01 0.00 | 0.00 0.00 | -1.38 -1.38", "Hf1 | -3.81 2.85 -4.00 | 0.00 -0.04 0.07 | 0.00 0.00 | 2.78 2.78"]}, "curves_in_HSE06": {"columns": "x | Q in u½Å | the cell's energy in eV above its own minimum, of Ga_Hf–Y_Zr(+1) | of Ga_Hf–Y_Zr(0). Brackets mark a point that the curve leaves out, as one charge's electrons are changing their state there or before it, and a dash one that wasn't obtained.", "points": ["-1.61 | -4.59 | 2.627 | 7.763", "-1.21 | -3.45 | 1.419 | 5.524", "-0.82 | -2.32 | 0.615 | 3.668", "-0.42 | -1.19 | 0.154 | 2.204", "0.00 | 0.00 | 0.000 | 1.088", "0.25 | 0.71 | 0.051 | 0.610", "0.50 | 1.42 | 0.197 | 0.270", "0.75 | 2.13 | 0.415 | 0.068", "1.00 | 2.85 | (0.626) | 0.000", "1.36 | 3.87 | (0.765) | 0.141", "1.74 | 4.96 | – | 0.603", "2.13 | 6.06 | – | 1.406", "2.53 | 7.19 | – | 2.608"]}, "host_crystal": {"primitive_cell_Å": ["0.0000 5.0511 0.0000", "-0.0077 0.0000 5.0781", "5.2654 0.0000 -0.0080"], "supercell_matrix": [[-2, 1, -1], [1, -2, -1], [-1, -2, 1]], "nearest_image_Å": 12.5, "means_over_directions_in_r²SCAN": {"optical_permittivity": 4.88, "static_permittivity": 23.6, "mean_longitudinal_optical_phonon_meV": 83}, "masses_of_one_band_and_valley_in_HSE06": {"electron": {"density_of_states": 1.8, "harmonic_mean": 1.8}, "hole": {"density_of_states": 2.5, "harmonic_mean": 1.7}}}, "notes_on_the_results": {"notes_with_values_in_HSE06_unless_they_name_another_method": ["The search for starts, in HSE06 or r²SCAN, met a state well under its own lowest Ga_Hf–Y_Zr(+1), at this charge or another, in which the host had rearranged further or another defect had formed. That state wasn't taken as a start.", "In HISS the carrier changes its orbital on the defect between the minima. The curves keep to one orbital, so barriers beyond that change are less sure.", "In r²SCAN the level lies outside the gap, so one of the two charges would give up its carrier to a band.", "With no defect, this host traps two holes in HSE06 as an O–O bond, and this level is little deeper than that, if at all. "]}, "run_times": ["HSE06 relaxation and search for lower electronic states in our DFT code, 3 runs (144 atoms): 29 to 42 s each on one H100.", "HSE06 in our DFT code: both charges' relaxations, the points of both curves, and the searches for lower electronic states (144 atoms): 326 s on one H100.", "HSE06 relaxation of the perfect supercell, and band edges in the primitive cell, in our DFT code (144 atoms): 24 s on one H200.", "HSE06 electron–phonon couplings with the band edges in our DFT code (144 atoms): 112 s on one H100.", "DD-r²SCAN in our DFT code: both charges' relaxations, the points of both curves, and the searches for lower electronic states (144 atoms): 300 s on one H100.", "DD-r²SCAN relaxation of the perfect supercell, and band edges in the primitive cell, in our DFT code (144 atoms): 24 s on one H200.", "HISS in our DFT code: both charges' relaxations, the points of both curves, and the searches for lower electronic states (144 atoms): 322 s on one H100.", "HISS relaxation of the perfect supercell, and band edges in the primitive cell, in our DFT code (144 atoms): 34 s on one H200.", "r²SCAN in our DFT code: both charges' relaxations, the points of both curves, and the searches for lower electronic states (144 atoms): 1,456 s on 32 vCPUs (AMD EPYC 9755).", "r²SCAN relaxation of the perfect supercell, and band edges in the primitive cell, in our DFT code (144 atoms): 17 s on 32 vCPUs (AMD EPYC)."]}